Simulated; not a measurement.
{"formula": "K2Ce2VS6", "space_group": "C2/m", "property": "relaxed structure and formation energy", "method": {"name": "r²SCAN+rVV10", "program": "dft", "known_error": "On compounds with a large volume per atom in our tests, it missed measured formation enthalpies by 0.06 eV per atom and volumes by 1.7% on average. Its competing phases and elements may have used any of our builds. Put on one zero, their energies agreed within 0.13 meV per atom in nine of ten, but about one magnetic run in fifty ended in another state."}, "notes": ["A learned potential took the relaxation's first steps, and DFT finished it. No distortion of lower symmetry was looked for, except any that an order of spins or orbitals brings, so the crystal may be unstable against one.", "The hull is built from a list of measured and predicted phases of these elements, in the same method. Most of those were relaxed by a learned potential and then loosely by DFT, which in a few left the potential's cell as it was.", "In our tests the cohesive energies of 22 transition metals missed by 0.4 eV per atom on average, and a compound carries its elements' errors in proportion.", "A label such as S1 counts that element's sites, in the structure's order.", "The formation energy is relative to bcc K, fcc Ce, bcc V and orthorhombic S₈.", "Our list of phases has no other structure of this formula, so none was compared.", "r²SCAN leaves the 4f electron of trivalent Ce at the Fermi level, which can make an insulator a metal. A partly filled 4f shell has several states in r²SCAN, and a calculation can end in one that is up to 0.1 eV per atom above the lowest.", "Beside the open 4f shell of trivalent Ce, Eu or Yb, the gap in r²SCAN+rVV10 usually opens at the 4f levels, and was 4 to 8 times too narrow in our tests on five oxides.", "r²SCAN+rVV10 can choose the wrong magnetic order, or give one to a crystal that really has none.", "The moment on Ce is the spin alone, without the orbital moment, which opposes the spin and is usually larger."], "caution": "Some of these results are doubtful; see the notes after them.", "structure": {"cell": {"a": 6.79, "b": 11.581, "c": 7.767, "beta": 107.14}, "sites": [["K", "4g", 0, 0.1703, 0], ["Ce", "4h", 0, 0.3336, 0.5], ["V", "2c", 0, 0, 0.5], ["S", "4i", 0.2413, 0, 0.3059], ["S", "8j", 0.2229, 0.1563, 0.696]], "relaxed_in": "r²SCAN+rVV10", "before_relaxation": {"source": "a calculated one from the Alexandria database", "space_group": "C2/m", "cell": {"a": 6.827, "b": 11.636, "c": 7.871, "beta": 106.92}, "sites": [["K", "4g", 0, 0.1698, 0], ["Ce", "4h", 0, 0.3337, 0.5], ["V", "2c", 0, 0, 0.5], ["S", "4i", 0.2377, 0, 0.3094], ["S", "8j", 0.2192, 0.1544, 0.692]]}}, "values": {"formation_energy_eV_per_atom": -1.777, "energy_above_hull_meV_per_atom": 95, "cohesive_energy_eV_per_atom": 4.86, "band_gap_eV": 0.34, "gap_is_direct": false, "least_direct_gap_eV": 0.36, "density_g_per_cm3": 3.42, "volume_Å3_per_atom": 26.53, "magnetic_order": "ferromagnetic", "kind_of_order_is_decided_in_this_method": false, "net_moment_μB_per_formula_unit": 3.0, "dimensions_of_bonding": 3, "is_polar": false, "nearest_neighbours_Å": {"V–S": 2.53, "Ce–S": 2.73, "K–S": 3.15}, "neighbours": {"K": "6 S (2 at 3.15, 2 at 3.16 and 2 at 3.25 Å)", "Ce": "6 S (2 at 2.73, 2 at 2.74 and 2 at 2.75 Å) [CeS₆ octahedron, angles 81 to 96°]", "V": "6 S (2 at 2.53 and 4 at 2.55 Å) [VS₆ octahedron]", "S1": "1 V at 2.53 Å, 2 Ce at 2.74 Å and 2 K at 3.15 Å", "S2": "1 V at 2.55 Å, 2 Ce at 2.73 and 2.75 Å and 2 K at 3.16 and 3.25 Å"}, "shortest_distances_of_other_pairs_Å": {"Ce–Ce": 3.85, "Ce–V": 3.86, "K–K": 3.86}, "lowest_mixture_of_other_formulas": [{"formula": "KCeS2", "space_group": "R-3m", "share_of_atoms": 0.331, "formation_energy_eV_per_atom": -2.144, "structure_is_from": "the Materials Project"}, {"formula": "Ce3S5", "space_group": "Pnma", "share_of_atoms": 0.265, "formation_energy_eV_per_atom": -2.321, "structure_is_by_analogy": true}, {"formula": "K3VS4", "space_group": "Pnma", "share_of_atoms": 0.231, "formation_energy_eV_per_atom": -1.392, "structure_is_from": "the Materials Project"}, {"formula": "KV5S8", "space_group": "Cm", "share_of_atoms": 0.174, "formation_energy_eV_per_atom": -1.312, "structure_is_from": "our own calculations"}], "energy_above_that_mixture_meV_per_atom": 95}, "notes_on_the_results": {"notes": ["Through its 6 S, Ce shares edges with 3 Ce and 3 V. Through its 6 S, V shares edges with 6 Ce. That count leaves out K.", "The magnetic order is undecided, since the lowest states are too close to rank with confidence.", "The band gap is indirect, from a point near k = (0.5, 0, −0.67) to the zone-boundary point k = (0, 0, 0.5). Both edges of the gap belong to the majority spin. The least direct gap within one spin lies at Γ. Here k is in the reciprocal axes of the conventional cell."]}, "run_times": {"relaxation_and_ground_state": ["The learned potential PET-OMat, first guess at the structure, which DFT may not use (11 atoms): 9 s on 4 vCPUs (AMD EPYC).", "r²SCAN+rVV10 single point, 4 runs (11 atoms): from 9 s (45 k-points, light settings) to 29 s (32 k-points, spin-polarised) on 4 vCPUs (Intel Xeon), summing to 77 s.", "r²SCAN+rVV10 single point, 11 runs (spin-polarised): from 10 s (11 atoms, 60 k-points, light settings) to 39 s (22 atoms, 96 k-points) on 16 vCPUs (Intel Xeon), summing to 3.2 min.", "r²SCAN+rVV10 relaxation (11 atoms, 63 k-points, spin-polarised, 6 steps): 16 s on 16 vCPUs (Intel Xeon).", "r²SCAN+rVV10 single point, 2 runs (11 atoms, 45 k-points, spin-polarised, light settings): 70 s to 4.2 min each on 4 vCPUs (Intel Xeon).", "r²SCAN+rVV10 single point, 2 runs (spin-polarised, light settings): 61 s (22 atoms, 30 k-points) and 3.9 min (44 atoms, 16 k-points) on 16 vCPUs (Intel Xeon).", "r²SCAN+rVV10 single point with band energies, 2 runs (11 atoms, 192 k-points, spin-polarised): 22 s (bands at 37 k-points) and 26 s (bands at 115 k-points) on 16 vCPUs (Intel Xeon).", "Together these used 2.9 vCPU-hours."]}}